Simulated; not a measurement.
{"formula": "Ca2PtP2", "space_group": "C2/m", "property": "electric field gradients and quadrupole couplings", "method": {"name": "r²SCAN", "program": "dft", "known_error": "In our tests on 74 crystals, 83 quadrupole couplings of various elements lay typically 10% from the measured ones, and within 25% four times in five, though small ones can be far off."}, "notes": ["The gradients are for atoms at rest. Vzz is the tensor's principal value of largest size. A coupling is the size of eQVzz/h, for the isotope's tabulated quadrupole moment Q (Stone, IAEA, INDC(NDS)-0833, 2021). A site's number counts its element's sites in the structure's order.", "Spin–orbit coupling is left out, which can move the gradients at and beside Pt. In our tests it moved some heavy elements' by next to nothing, and Bi's in Bi₂Se₃ by over half."], "caution": "Some of these results are doubtful; see the notes after them.", "values": {"sites": {"Ca1": {"Vzz_1e21_V_per_m2": -1.75, "asymmetry": 0.37, "Vzz_axis": "at 82° to its shortest bond (to P)", "isotope": "43Ca", "quadrupole_coupling_size_MHz": 1.72, "highest_NQR_line_MHz": 0.364}, "Ca2": {"Vzz_1e21_V_per_m2": -1.01, "asymmetry": 0.45, "Vzz_axis": "at 53° to its shortest bond (to P)", "isotope": "43Ca", "quadrupole_coupling_size_MHz": 0.995, "highest_NQR_line_MHz": 0.209}, "Pt": {"Vzz_1e21_V_per_m2": null}, "P1": {"Vzz_1e21_V_per_m2": 4.35, "asymmetry": 0.22}, "P2": {"Vzz_1e21_V_per_m2": -3.05, "asymmetry": 0.31}}}, "structure": {"cell": {"a": 10.911, "b": 3.994, "c": 10.345, "beta": 110.56}, "sites": [["Ca", "4i", 0.0888, 0, 0.4041], ["Ca", "4i", 0.2999, 0, 0.8511], ["Pt", "4i", 0.4275, 0, 0.1777], ["P", "4i", 0.0393, 0, 0.9152], ["P", "4i", 0.3399, 0, 0.3588]], "relaxed_in": "r²SCAN", "starting_structure": "a calculated one from the Alexandria database"}, "ground_state": {"method": "r²SCAN", "program": "dft", "energy_above_hull_meV_per_atom": 57, "magnetic_order": "none"}, "notes_on_the_results": {"notes": ["In 10²¹ V/m², Vzz comes out as +37.4 (asymmetry 0.61) at Pt. That isn't given as a value, since it's what is left of large parts that cancel, on which our codes have disagreed.", "At P1 and P2, a coarser mesh of k-points may change the gradient by up to a quarter, or by 0.04 × 10²¹ V/m² where it is small."]}, "run_times": {"this_property": ["r²SCAN single point with electric field gradients, 2 runs (10 atoms): 12 s (960 k-points) and 30 s (2,100 k-points) on 16 vCPUs (AMD EPYC)."]}}